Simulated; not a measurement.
{"formula": "BaIn6", "space_group": "Cmcm", "property": "plasma frequency and Fermi velocity", "method": {"name": "r²SCAN", "program": "The DFT code and BoltzTraP2 26.3.1", "known_error": "In our tests on 28 metals, its plasma frequencies missed the measured ones by 13% in the median and were mostly too high, most of all in the magnets Fe and FeSn, at 1.7 and 2.6 times the measured."}, "notes": ["BoltzTraP2 interpolated the bands from 1024 irreducible k-points. The sums over the Fermi surface are at 300 K, without spin–orbit coupling. The plasma frequency is Drude's, unscreened. All electrons are taken to have one mean free path λ, which isn't calculated. Correlations that make electrons heavier are left out."], "structure": {"cell": {"a": 9.685, "b": 9.634, "c": 9.027}, "sites": [["Ba", "4c", 0, 0.1529, 0.25], ["In", "8f", 0, 0.3708, 0.5913], ["In", "16h", 0.2156, 0.1259, 0.5896]], "relaxed_in": "r²SCAN", "starting_structure": "a calculated one from the Open Quantum Materials Database"}, "values": {"plasma_frequency_eV": 3.09, "rms_fermi_velocity_1e5_m_per_s": 6.96, "resistivity_times_mean_free_path_1e-16_ohm_m2": 38.0, "lowest_plasma_frequency_eV": 2.53, "highest_plasma_frequency_eV": 3.38, "resistivity_times_mean_free_path_along_best_axis_1e-16_ohm_m2": 32.4, "resistivity_times_mean_free_path_along_worst_axis_1e-16_ohm_m2": 51.2}, "ground_state": {"method": "r²SCAN", "program": "dft", "energy_above_hull_meV_per_atom": 38, "magnetic_order": "none"}, "notes_on_the_results": {"notes": ["The plasma frequency is 3.38 eV along a, 3.30 along b and 2.53 along c, with a root mean square of 3.09. On their own k-mesh, these sums have 0.23 states per eV and atom at the Fermi level.", "The resistivity times λ is 32.4 × 10⁻¹⁶ Ω m² along a, 35.1 along b and 51.2 along c, with a harmonic mean of 38.0.", "The remaining notes are on the crystal's structure and ground state.", "The crystal's relaxation began in space group C2/c with 14 atoms in the primitive cell, and ended within 0.03 Å of the higher symmetry of space group Cmcm."]}, "run_times": {"this_property": ["r²SCAN single point with band energies, 7 runs (14 atoms, 96 k-points): from 14 s (bands at 57 k-points) to 1.9 min (bands at 1,024 k-points) on 16 vCPUs (Intel Xeon), summing to 6.5 min.", "BoltzTraP2, band interpolation and Boltzmann transport, 4 runs (14 atoms): from 4 s (9 bands, 57 irreducible k-points) to 8 s (11 bands, 1,024 irreducible k-points) on 4 vCPUs (Intel Xeon), summing to 20 s.", "Together these used 1.8 vCPU-hours."]}}